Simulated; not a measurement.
{"formula": "La6AuIn", "space_group": "I4/mmm", "property": "electric field gradients and quadrupole couplings", "method": {"name": "r²SCAN", "program": "dft", "known_error": "These runs use's own PAW data, which differ from the ground state's."}, "notes": ["The gradients are for atoms at rest. Vzz is the tensor's principal value of largest size. A coupling is the size of eQVzz/h, for the isotope's tabulated quadrupole moment Q (Stone, IAEA, INDC(NDS)-0833, 2021). A site's number counts its element's sites in the structure's order.", "Spin–orbit coupling is left out, which can move the gradients at and beside Au and In. In our tests it moved some heavy elements' by next to nothing, and Bi's in Bi₂Se₃ by over half."], "caution": "Some of these results are doubtful; see the notes after them.", "structure": {"cell": {"a": 5.636, "c": 16.264}, "sites": [["La", "4e", 0, 0, 0.277], ["La", "8g", 0, 0.5, 0.1091], ["Au", "2a", 0, 0, 0], ["In", "2b", 0, 0, 0.5]], "relaxed_in": "r²SCAN", "starting_structure": "a calculated one from the Alexandria database"}, "values": {"sites": {"La1": {"Vzz_1e21_V_per_m2": -2.76, "asymmetry": 0.0, "isotope": "139La", "quadrupole_coupling_size_MHz": 13.8, "highest_NQR_line_MHz": 2.95}, "La2": {"Vzz_1e21_V_per_m2": -11.5, "asymmetry": 0.09, "isotope": "139La", "quadrupole_coupling_size_MHz": 57.2, "highest_NQR_line_MHz": 12.2}, "Au": {"Vzz_1e21_V_per_m2": -5.29, "asymmetry": 0.0, "Vzz_axis": "along c", "isotope": "197Au", "quadrupole_coupling_size_MHz": 70.0, "highest_NQR_line_MHz": 35.0}, "In": {"Vzz_1e21_V_per_m2": -6.21, "asymmetry": 0.0, "isotope": "115In", "quadrupole_coupling_size_MHz": 116, "highest_NQR_line_MHz": 19.3}}}, "ground_state": {"method": "r²SCAN", "program": "dft", "energy_above_hull_meV_per_atom": 90, "magnetic_order": null}, "notes_on_the_results": {"notes": ["By Löwdin's projections in the DFT code, Au's d orbitals hold 9.64 electrons, and dxy + dx²−y² − (dxz + dyz)/2 − dz² is +0.01, with z along the axis of Vzz. These counts move charge from anions to cations, so they compare only between sites with like neighbours, and to about 0.03 electron. A positive imbalance makes Vzz more positive, but uneven p orbitals, which aren't counted, often outweigh it.", "The gradient at Au is less sure than the known error says. Those of linear gold(I) were 11 to 38% too small, and those of square-planar gold(III) up to 1.9 mm/s off, most of all where the measured one is near zero.", "At La1, La2 and In, a coarser mesh of k-points may change the gradient by up to a quarter, or by 0.04 × 10²¹ V/m² where it is small."]}, "run_times": {"this_property": ["r²SCAN single point with electric field gradients (8 atoms, 1,728 k-points): 1.9 min on 4 vCPUs (Intel Xeon).", "r²SCAN single point with electric field gradients on a coarser k-mesh as a check (8 atoms, 800 k-points): 59 s on 4 vCPUs (Intel Xeon).", "r²SCAN single point (8 atoms, 392 k-points): 24 s on 4 vCPUs (AMD EPYC).", "Together these used 13 vCPU-minutes."]}}